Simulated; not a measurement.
{"formula": "Sr2Pd3CuAs4", "space_group": "P-4m2", "property": "electric field gradients and quadrupole couplings", "method": {"name": "r²SCAN", "program": "dft", "known_error": "In our tests on 74 crystals, 83 quadrupole couplings of various elements lay typically 10% from the measured ones, and within 25% four times in five, though small ones can be far off."}, "notes": ["The gradients are for atoms at rest. Vzz is the tensor's principal value of largest size. A coupling is the size of eQVzz/h, for the isotope's tabulated quadrupole moment Q (Stone, IAEA, INDC(NDS)-0833, 2021). A site's number counts its element's sites in the structure's order."], "caution": "Some of these results are doubtful; see the notes after them.", "values": {"sites": {"Sr": {"Vzz_1e21_V_per_m2": 0.97, "asymmetry": 0.87, "isotope": "87Sr", "quadrupole_coupling_size_MHz": 7.12, "highest_NQR_line_MHz": 1.11}, "Pd1": {"Vzz_1e21_V_per_m2": null}, "Pd2": {"Vzz_1e21_V_per_m2": null}, "Cu": {"Vzz_1e21_V_per_m2": 0.53, "asymmetry": 0.0, "Vzz_axis": "along c", "isotope": "63Cu", "quadrupole_coupling_size_MHz": 2.8, "highest_NQR_line_MHz": 1.4}, "As1": {"Vzz_1e21_V_per_m2": -12.6, "asymmetry": 0.0, "isotope": "75As", "quadrupole_coupling_size_MHz": 94.8, "highest_NQR_line_MHz": 47.4}, "As2": {"Vzz_1e21_V_per_m2": -12.5, "asymmetry": 0.0, "isotope": "75As", "quadrupole_coupling_size_MHz": 94.0, "highest_NQR_line_MHz": 47.0}, "As3": {"Vzz_1e21_V_per_m2": 2.02, "asymmetry": 0.79, "isotope": "75As", "quadrupole_coupling_size_MHz": 15.2, "highest_NQR_line_MHz": 8.34}}}, "structure": {"cell": {"a": 4.408, "c": 10.155}, "sites": [["Sr", "2g", 0, 0.5, 0.2478], ["Pd", "1a", 0, 0, 0], ["Pd", "2g", 0, 0.5, 0.6218], ["Cu", "1b", 0.5, 0.5, 0], ["As", "1c", 0.5, 0.5, 0.5], ["As", "1d", 0, 0, 0.5], ["As", "2g", 0, 0.5, 0.8701]], "relaxed_in": "r²SCAN", "starting_structure": "a calculated one from the Alexandria database"}, "ground_state": {"method": "r²SCAN", "program": "dft", "energy_above_hull_meV_per_atom": 16, "magnetic_order": "none"}, "notes_on_the_results": {"notes": ["In 10²¹ V/m², Vzz comes out as +0.65 (asymmetry 0.00) at Pd1 and −2.99 (asymmetry 0.35) at Pd2. That isn't given as a value, since it's what is left of large parts that cancel, on which our codes have disagreed.", "By Löwdin's projections, Cu's d orbitals hold 9.74 electrons, and dxy + dx²−y² − (dxz + dyz)/2 − dz² is 0.00, with z along the axis of Vzz. These counts move charge from anions to cations, so they compare only between sites with like neighbours, and to about 0.03 electron. A positive imbalance makes Vzz more positive, but uneven p orbitals, which aren't counted, often outweigh it.", "At Sr, As1, As2 and As3, a coarser mesh of k-points may change the gradient by up to a quarter, or by 0.04 × 10²¹ V/m² where it is small.", "Where the asymmetry is near 1, Vzz's sign and axis say little."]}, "run_times": {"this_property": ["r²SCAN single point with electric field gradients, 2 runs (10 atoms): 14 s (968 k-points) and 35 s (2,028 k-points) on 16 vCPUs (AMD EPYC).", "r²SCAN single point (10 atoms, 432 k-points): 49 s on 4 vCPUs (AMD EPYC).", "Together these used 16 vCPU-minutes."]}}